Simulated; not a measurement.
{"formula": "MoS2", "space_group": "R3m", "property": "point defect", "of": {"defect": "Nb on Mo's site"}, "method": {"name": "DD-RSH-CAM supercell at one k-point, with the atoms relaxed from where r²SCAN+rVV10 left them after a search in PBEsol, and corrected for its size, with r²SCAN+rVV10's changes of energy in a larger supercell of 96 atoms", "program": "VASP 6.6.1, with our DFT code for the band gap and the permittivities, and pydefect 0.10.1 for the correction", "known_error": "Four deep acceptors' levels were 0.4 to 1.2 eV deeper than measured; those tests had no larger supercell and no relaxation in the hybrid."}, "notes": ["Charges from +1 to −1 were calculated, in a supercell of 48 atoms whose images lie 9.6 Å apart. There, at one mean-value k-point, away from Γ, VASP relaxed ten defect structures with PBEsol, and then, with r²SCAN+rVV10, the best at each charge that the defect held. A relaxation stops, often at its first step in the second functional, once it is predicted to gain under 4 meV more in the first or 8 meV in the second, and that gain is counted. One that runs out of steps may have up to 50 meV left. The size correction (after Kumagai and Oba) uses a static permittivity of 5.9 to 15.0 by axis.", "Where Nb has a partly filled d or f shell, its levels are less sure, since its starting structures and spins are r²SCAN's, and a hybrid too can misplace such a shell.", "Only the nearest neighbours are listed, so longer bonds may be left out."], "caution": "Some of these results are doubtful; see the notes after them.", "structure": {"cell": {"a": 3.175, "c": 18.582}, "sites": [["Mo", "3a", 0, 0, 0], ["S", "3a", 0, 0, 0.2497], ["S", "3a", 0, 0, 0.417]], "relaxed_in": "r²SCAN+rVV10", "starting_structure": "a measured one from the Crystallography Open Database"}, "values": {"host_band_gap_eV": 1.34, "stable_charges": [0, -1], "transition_levels": [{"charges": "0/-1", "above_valence_band_eV": null, "below_conduction_band_eV": null}]}, "ground_state": {"method": "r²SCAN+rVV10", "program": "our DFT code", "energy_above_hull_meV_per_atom": 0, "magnetic_order": "none"}, "notes_on_the_results": {"notes": ["VASP then relaxed the perfect cell and three of the defect's structures in DD-RSH-CAM, on the same lattice but without dispersion forces. The perfect cell's atoms moved by up to 0.02 Å, which gained 0.19 eV, and the defect's structures were given the same moves beforehand. The valence-band top is the perfect cell's highest level, moved by r²SCAN's step from its k-point to the true top. The gap of 1.34 eV is DD-RSH-CAM's by our DFT code on r²SCAN's structure, less the 0.11 eV by which relaxing narrowed it at the cell's k-point. DD-RSH-CAM's share of exact exchange falls from 100% at short range to 8% at long range, which is the inverse of the crystal's electronic permittivity, and is half way between at 0.3 Å. Where a band edge is made of d levels whose shell isn't full, DD-RSH-CAM's gap can be far too wide: by 1 to 3 eV in the monoxides from MnO to NiO (Liu et al., 2020, J. Phys.: Condens. Matter 32, 015502). In our tests it is 0.7 eV too wide in TiO₂, whose shell is empty, and in LiCoO₂, whose cobalt has no moment, it is 6.5 eV where HSE06 gives 4.2.", "A carrier is widely spread in the hybrid. In so small a cell its exchange with itself and the size correction then make its level too deep, so that isn't settled. In our tests such acceptors came out 0.15 to 0.35 eV deeper than measured.", "With r²SCAN+rVV10, VASP also relaxed the states that are stable or nearly so in a larger supercell, of 96 atoms whose images lie 12.7 Å apart, and corrected them likewise. That changed their energies by −0.16 eV at 0 and +0.08 eV at −1. DD-RSH-CAM wasn't run in that cell, and its energies at those charges are given the same changes.", "As the Fermi level rises through the gap, the defect's charge goes from 0 to −1. (0/−1) isn't settled, and came out 0.16 eV above the valence-band top and 1.18 eV below the conduction-band bottom. No positive state was found to be stable in the gap.", "Counting from the valence-band top, the study from r²SCAN+rVV10's energies, in HSE06's gap of 1.4 eV, has (0/−1) shallow, about 0.083 eV from the valence-band top by a hydrogen-like model.", "At a charge of 0, with one unpaired electron and 63% of the atoms' spin on six Mo and one Nb, it has 6 S at 2.44 Å, where Mo had 6 S at 2.39 Å. At a charge of −1, it has 6 S at 2.44 Å, where Mo had 6 S at 2.39 Å.", "The defect's own relaxation in DD-RSH-CAM gained 0.00 eV at +1, 0.00 eV at 0 and 0.00 eV at −1. At a charge of 0 a carrier has a wide orbital, which in so small a cell gains up to 0.17 eV too much by exchange with itself, so it may be bound that much less.", "The following capture's numbers are only for information, and aren't settled, since its level isn't. At a charge of 0 the defect can capture an electron from the conduction-band bottom, which frees 1.18 eV. The atoms then move, by 0.3 amu^½ Å in mass-weighted distance, and give 0.01 eV to phonons, so the emission peaks at 1.17 eV. They relax too little within the cell for the phonons' energy to be told from noise, but by a classical estimate the band is 0.06 eV wide at half its height at 300 K. As it came, that energy is 45 meV, for a Huang–Rhys factor of 0.3, which is only for information. The two states' parabolas cross 27.5 eV up, which is the classical barrier to capture without light. Any error in DD-RSH-CAM's gap passes into these energies.", "The remaining notes are on the crystal's structure and ground state.", "At its size, the gap in r²SCAN+rVV10 is typically 20 to 40% too narrow, by our tests, and can be under half the real one."]}, "run_times": {"this_property": ["Our DFT code, r²SCAN DFPT permittivity and Born charges with their ground state (3 atoms, 338 k-points, further k-points of its own for the field's response): 11 s on 4 vCPUs (AMD EPYC).", "Our DFT code, RPA@r²SCAN dielectric matrix at one q-point with its ground state (3 atoms, 16 k-points, 485 empty bands, 150 eV screening cutoff): 4 s on 4 vCPUs (AMD EPYC).", "Our DFT code, DD-RSH-CAM single point (3 atoms, 432 k-points): 14 s on 16 vCPUs (AMD EPYC).", "Our DFT code, DD-RSH-CAM's screened stand-in single point with band energies (3 atoms, 432 k-points, bands at 3 k-points): 30 s on 16 vCPUs (AMD EPYC).", "Our DFT code, r²SCAN single point, 2 runs (3 atoms): 2 s (196 k-points) and 3 s (722 k-points) on 4 vCPUs (AMD EPYC).", "Our DFT code, r²SCAN single point with band energies, 3 runs (3 atoms): from 6 s (196 k-points, bands at 38 k-points) to 9 s (196 k-points, bands at 151 k-points) on 4 vCPUs (AMD EPYC), summing to 23 s.", "Our DFT code, HSE06 single point with band energies (3 atoms, 432 k-points, bands at 2 k-points): 18 s on 16 vCPUs (AMD EPYC).", "Our DFT code, r²SCAN DFPT Γ-point phonons, permittivity and Born charges with their ground state (3 atoms, 338 k-points, further k-points of its own for the field's response): 28 s on 4 vCPUs (AMD EPYC).", "pydefect, finite-size charge corrections, 15 runs: 2 to 5 s each on 4 vCPUs, summing to 37 s.", "Its runs, timed or not, include those on the perfect crystal, and the semilocal search for the defect's structures."]}}